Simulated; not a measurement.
{"formula": "Ba3In2NpO9", "space_group": "P-3m1", "property": "magnetic ground state among collinear orders", "method": {"name": "r²SCAN", "program": "dft", "known_error": "On compounds of Ce, Yb and the actinides in our tests, it told rightly whether a magnet has a net moment or is an antiferromagnet in 29 of 41, and gave moments to 30 of 43 that have no magnetic order."}, "notes": ["The moments are spins alone, and a site's is that within a sphere whose radius is about 0.4 of its atom's shortest bond.", "A label such as O2 counts that element's sites, in the structure's order.", "The values with spin–orbit coupling rest on a further run, with no atom moved and the spins started along c. All the others leave it out. A small change in an actinide's spin doesn't show that the coupling matters little.", "A partly filled 5f shell has several states in r²SCAN, and a calculation can end in one that is up to 0.1 eV per atom above the lowest, with another gap and another ranking of the magnetic orders.", "The moments on neptunium are the spins alone, without the orbital moment, which opposes the spin and is usually as large or larger. The real moments on neptunium, and their order, may be quite different, or they may vanish.", "r²SCAN puts the filled 5f levels of neptunium too high and the empty ones too low, so the real gap may be much wider than r²SCAN's, as it was by 1.5 to 2 eV in our tests of three dioxides.", "With spin–orbit coupling a gap in r²SCAN is usually too narrow, so it needn't be nearer the real one than the gap without.", "The nearest spins form triangles, whose three spins can't all be opposed. So a non-collinear order, which this search leaves out, may be lower."], "caution": "Some of these results are doubtful; see the notes after them.", "values": {"magnetic_order": "antiferromagnetic", "kind_of_order_is_decided_in_this_method": true, "net_moment_μB_per_formula_unit": 0.0, "site_moments_μB": {"Np": [1.01, -1.01], "O2": [0.04, -0.04]}, "with_spin_orbit": {"sizes_of_spin_moments_μB": {"Np": 0.94}}, "without_it_on_the_same_k_points": {"sizes_of_spin_moments_μB": {"Np": 1.01}}, "list_of_orders": [{"order": "the ground state's order (spins opposed in 2/3 of the Np–Np pairs at 6.00 Å and none at 7.38 Å)", "energy_meV_per_magnetic_atom": -1.7}, {"order": "spins opposed in 2/3 of the Np–Np pairs at 6.00 Å and all at 7.38 Å", "energy_meV_per_magnetic_atom": -1.5}, {"order": "spins opposed in none of the Np–Np pairs at 6.00 Å and all at 7.38 Å", "energy_meV_per_magnetic_atom": -0.3}, {"order": "parallel spins", "energy_meV_per_magnetic_atom": 0}]}, "structure": {"cell": {"a": 6.002, "c": 7.382}, "sites": [["Ba", "1a", 0, 0, 0], ["Ba", "2d", "1/3", "2/3", 0.3055], ["In", "2d", "1/3", "2/3", 0.8389], ["Np", "1b", 0, 0, 0.5], ["O", "3e", 0.5, 0, 0], ["O", "6i", 0.162, 0.838, 0.6609]], "relaxed_in": "r²SCAN", "starting_structure": "a calculated one from the Alexandria database"}, "ground_state": {"method": "r²SCAN", "program": "dft", "energy_above_hull_meV_per_atom": 0}, "notes_on_the_results": {"notes": ["By their coarse meshes of k-points, the list's energies can be several meV off.", "Spins are opposed in 2/3 of the Np–Np pairs at 6.00 Å and in none at 7.38 Å. The spins form alternating (100) layers, 5.2 Å apart. With its spins parallel, the net moment is 1.00 μB per formula unit, which counts the spin outside the spheres too.", "This is the lowest state found from five collinear starts. The list's distances and energies, per Np, are from rougher runs with fewer k-points, on the structure relaxed from parallel spins. With the full k-points, and relaxed only where that promised a gain, this state lies 1.6 meV per Np below parallel spins. Relaxing this order promised next to no gain, so its structure is the one to which the parallel start relaxed. The list leaves out the state without moments, which lies at +653."]}}